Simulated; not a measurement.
{"formula": "UAs2", "space_group": "P4/nmm", "property": "surface energy and work function", "of": {"face": "(1 0 0)", "termination": "UAs2, with UAs2 at 2.00 Å beneath it as cut"}, "method": {"name": "r²SCAN on a slab", "program": "dft", "known_error": "In our r²SCAN tests on four faces of Fe and Ni, work functions were 0.25 to 1.0 eV too low, and Fe's mean surface energy matched measurement; other magnets' are untested."}, "notes": ["The slab was started in the crystal's magnetic order, and no other was tried at the face.", "Its f electrons can settle in other orbitals than the crystal's, which isn't checked directly. In our tests that moved a metal's surface energy by about 0.1 J/m², and made an oxide's far too high.", "The surface stress is rough: in our test on one face of a metal, it went from 0.8 to 1.9 N/m with the mesh and the thickness.", "The moments are sizes, for each element's outermost atoms, however deep those lie. Each is within a sphere whose radius is about 0.4 of its atom's shortest bond, so a change in that bond at the face changes the value by that alone.", "The cut breaks 18.5 U–As (2.89 to 3.12 Å) and 6.2 As–As (2.88 Å) bonds per nm², for the two new faces together.", "The slab is bare and stoichiometric. A learned potential (PET-OMat) chose its cut and starting positions, from which r²SCAN relaxed it. A reconstruction may have been missed, and no other thickness was tried.", "The values leave out spin–orbit coupling.", "The remaining notes are on the crystal's structure and ground state.", "A partly filled 5f shell has several states in r²SCAN, and a calculation can end in one that is up to 0.1 eV per atom above the lowest, with another gap and another ranking of the magnetic orders. In our tests, r²SCAN's volumes for metals with moments on uranium ran from 4% too small to 7% too large.", "DFT can miss strong correlation in the 5f bands of uranium, so the real states at the Fermi level may be quite different.", "r²SCAN can give a metal moments that are too large, or that the real one lacks, and can choose the wrong order."], "caution": "Some of these results are doubtful; see the notes after them.", "structure": {"origin_choice": 2, "cell": {"a": 3.987, "c": 8.269}, "sites": [["U", "2c", 0.25, 0.25, 0.2823], ["As", "2a", 0.75, 0.25, 0], ["As", "2c", 0.25, 0.25, 0.6387]], "relaxed_in": "r²SCAN", "starting_structure": "a measured one from the Crystallography Open Database", "slab": {"atoms": 24, "thickness_A": 16.2, "surface_cell": {"a": 3.93, "b": 8.27, "gamma": 90.0}}}, "values": {"surface_energy_J_per_m2": 1.31, "work_function_eV": 4.15, "tensile_surface_stress_averaged_over_directions_N_per_m": 0.7, "outer_atoms_move_out_from_slab_middle_A": {"As": {"least": -0.09, "greatest": 0.06}, "U": -0.24}, "moment_within_spheres_of_topmost_atoms_μB": {"U": 2.05}, "their_moment_within_spheres_in_the_crystal_μB": {"U": 1.91}}, "ground_state": {"method": "r²SCAN", "program": "dft", "energy_above_hull_meV_per_atom": 0, "magnetic_order": "antiferromagnetic"}, "notes_on_the_results": {"notes": ["Those differ slightly, which adds to the error of any difference between the runs, and can by itself fail a check.", "Another cut of this face gives 1.32 J/m².", "The remaining notes are on the crystal's structure and ground state.", "The ground state's moments on uranium are the spins alone, without the orbital moments that spin–orbit coupling brings. The real moments on uranium, and their order, may be quite different, and in many such metals they vanish.", "In its magnetic order, a distortion strains the crystal by up to 1.4% and shifts atoms by up to 0.05 Å, which is averaged out in the structure that is given."]}, "run_times": {"this_property": ["The learned potential PET-OMat, first guess at the structure, which DFT may not use (12 atoms): 10 s on 4 vCPUs (AMD EPYC).", "The learned potential PET-OMat, screening and relaxations of candidate slabs, 3 runs (at most 96 atoms): from 28 s (1 face) to 98 s (12 faces) on 16 vCPUs (AMD EPYC), summing to 2.7 min.", "r²SCAN relaxation in a fixed cell, 3 runs (spin-polarised, cell with vacuum): from 58 s (24 atoms, 50 k-points, 5 steps) to 3.9 min (36 atoms, 20 k-points, 11 steps) on 16 vCPUs (AMD EPYC), summing to 6.8 min.", "r²SCAN single point, 6 runs (spin-polarised): from 65 s (12 atoms, 784 k-points) to 3.2 min (36 atoms, 42 k-points, cell with vacuum) on 16 vCPUs (AMD EPYC), summing to 12 min.", "r²SCAN relaxation in a fixed cell (24 atoms, 50 k-points, spin-polarised, cell with vacuum, 6 steps): 26 min on 16 vCPUs (AMD EPYC).", "r²SCAN single point (24 atoms, 98 k-points, spin-polarised, cell with vacuum): 16 min on 16 vCPUs (AMD EPYC).", "Together these used 17 vCPU-hours.", "These runs were for 4 cuts of its faces together."]}}